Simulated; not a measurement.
{"formula": "Te", "space_group": "P3_121", "property": "the band gap in LAK, TASK, mTASK or HLE17, semilocal stand-ins for a hybrid", "method": {"name": "a meta-GGA made for gaps, starting from the crystal as relaxed in r²SCAN+rVV10", "program": "VASP 6.6.1", "settings": {"functional": "LAK"}, "run_in": "LAK", "in_general": "Each meta-GGA is self-consistent on the ground state's structure and magnetic order, without spin–orbit coupling. In our tests against measured gaps, mean errors for s–p semiconductors and wide-gap insulators were: TASK +0.1 and −0.5 eV, mTASK +0.4 and +0.5, LAK −0.2 and −2.4, HLE17 −0.3 and −1.7, and r²SCAN −0.6 and −2.5. All were low for oxides with empty d shells, and TASK averaged −0.7 in oxides and fluorides. VASP gives the levels, and our own scripts find the band edges. Any check in GPAW calls Libxc through a wrapper of our own for LAK and HLE17, and makes some of its PAW files afresh."}, "structure": {"cell": {"a": 4.466, "c": 5.949}, "sites": [["Te", "3a", 0.2649, 0, "1/3"]], "relaxed_in": "r²SCAN+rVV10", "starting_structure": "a measured one from the Crystallography Open Database"}, "values": {"band_gap_in_LAK_in_eV": 0.39, "excess_of_the_least_direct_gap_over_the_band_gap_in_LAK_in_eV": 0.02}, "notes_on_the_results": {"notes": ["Band gap in LAK, by VASP, on the structure that r²SCAN+rVV10 gave: 0.39 eV, indirect, from a point near k = (0.33, 0.33, 0.47) to H. At their nearest, the two edges' k-points lie 0.03 Å⁻¹ apart. The least direct gap is 0.41 eV, at a point near k = (0.33, 0.33, 0.49). Here k is in the reciprocal axes of the conventional cell.", "Band gap in r²SCAN+rVV10 itself, by our DFT code in the ground state: 0.31 eV, indirect, from a point near k = (0.33, 0.33, 0.47) to H."]}, "run_times": {"this_calculation": ["VASP, LAK ground state and band-edge search (3 atoms, 240 k-points): 42 s on 16 vCPUs (AMD EPYC)."]}}